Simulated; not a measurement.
{"formula": "MnPd9Cu2", "space_group": "P4/mmm", "property": "electric field gradients and quadrupole couplings", "method": {"name": "r²SCAN", "program": "our DFT code", "known_error": "In our tests on 74 crystals, none a known magnet or with a U, 83 quadrupole couplings lay typically 10% from the measured ones, but small ones can be far off, and in four salts with nearly degenerate d orbitals Fe's Mössbauer splittings were mostly 1.6 to 3 times too large."}, "notes": ["The gradients are for atoms at rest. Vzz is the tensor's principal value of largest size. A coupling is the size of eQVzz/h, for the isotope's tabulated quadrupole moment Q (Stone, IAEA, INDC(NDS)-0833, 2021). A site's number counts its element's sites in the structure's order.", "The gradients are those of the magnetic state, whose order, uneven filling of the orbitals or slight distortion can give a site a gradient or an asymmetry that the structure's symmetry forbids. Where it makes a site's atoms differ, the largest is given. An NQR line leaves out the hyperfine field of that order, which would split it.", "The remaining notes are on the crystal's structure and ground state.", "r²SCAN can give a metal moments that are too large, or that the real one lacks, and can choose the wrong order."], "caution": "Some of these results are doubtful; see the notes after them.", "structure": {"cell": {"a": 3.867, "c": 11.538}, "sites": [["Mn", "1a", 0, 0, 0], ["Pd", "1c", 0.5, 0.5, 0], ["Pd", "2e", 0, 0.5, 0.5], ["Pd", "2h", 0.5, 0.5, 0.3348], ["Pd", "4i", 0, 0.5, 0.17], ["Cu", "2g", 0, 0, 0.3361]], "relaxed_in": "r²SCAN", "starting_structure": "a calculated one from the Alexandria database"}, "values": {"sites": {"Mn": {"Vzz_1e21_V_per_m2": -0.26, "asymmetry": 0.0, "isotope": "55Mn", "quadrupole_coupling_size_MHz": 2.06, "highest_NQR_line_MHz": 0.618}, "Pd1": {"Vzz_1e21_V_per_m2": -2.55, "asymmetry": 0.0, "isotope": "105Pd", "quadrupole_coupling_size_MHz": 40.7, "highest_NQR_line_MHz": 12.2}, "Pd2": {"Vzz_1e21_V_per_m2": 0.87, "asymmetry": 0.24, "isotope": "105Pd", "quadrupole_coupling_size_MHz": 13.9, "highest_NQR_line_MHz": 4.11}, "Pd3": {"Vzz_1e21_V_per_m2": 0.92, "asymmetry": 0.0, "isotope": "105Pd", "quadrupole_coupling_size_MHz": 14.7, "highest_NQR_line_MHz": 4.41}, "Pd4": {"Vzz_1e21_V_per_m2": -0.85, "asymmetry": 0.54, "isotope": "105Pd", "quadrupole_coupling_size_MHz": 13.6, "highest_NQR_line_MHz": 3.87}, "Cu": {"Vzz_1e21_V_per_m2": 0.02}}}, "ground_state": {"method": "r²SCAN", "program": "our DFT code", "energy_above_hull_meV_per_atom": 11, "magnetic_order": "ferromagnetic"}, "notes_on_the_results": {"notes": ["At Cu, a coarser mesh of k-points changes the gradient by 39%.", "By Löwdin's projections, Cu's d orbitals hold 9.77 electrons, and dxy + dx²−y² − (dxz + dyz)/2 − dz² is 0.00, with z along the axis of Vzz. These counts move charge from anions to cations, so they compare only between sites with like neighbours, and to about 0.03 electron. A positive imbalance makes Vzz more positive, but uneven p orbitals, which aren't counted, often outweigh it.", "The gradient at Pd1, Pd2, Pd3 and Pd4 is what is left of large parts that cancel. In our repeats of gradients over 0.3 × 10²¹ V/m² that passed our other checks, our DFT code's and VASP's sizes differed by over a quarter at 3 of 36 sites of Pd and 12 of 55 of Pt.", "At Mn, Pd1, Pd2, Pd3 and Pd4, a coarser mesh of k-points may change the gradient by up to a quarter, or by 0.04 × 10²¹ V/m² where it is small.", "At Cu the asymmetry comes out as 0.00, with Vzz along c, and 63Cu's coupling and highest NQR line as 0.132 and 0.066 MHz. Only Vzz is given as a value, and it shows only that the gradient is near zero, since in a metal so small a one may be mostly the k-mesh's noise."]}, "run_times": {"this_property": ["Our DFT code, r²SCAN single point with electric field gradients, 2 runs (12 atoms, spin-polarised): 31 s (486 k-points) and 64 s (1,152 k-points) on 16 vCPUs (AMD EPYC).", "Our DFT code, r²SCAN single point (12 atoms, 648 k-points, spin-polarised): 44 s on 16 vCPUs (AMD EPYC).", "Together these used 37 vCPU-minutes."]}}